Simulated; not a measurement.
{"formula": "Zn2TeSe", "space_group": "P3m1", "property": "point defect", "of": {"defect": "interstitial Se"}, "method": {"name": "r²SCAN+rVV10 supercell at one k-point, searched from several starting structures in PBEsol, corrected for its size, and set against HSE06's band edges", "program": "VASP 6.6.1, with our DFT code for the band edges and the permittivity, and pydefect 0.10.1 for the correction"}, "notes": ["Charges from 0 to −2 were calculated, in a supercell of 48 atoms whose images lie 10.7 Å apart. There, at one mean-value k-point, away from Γ, VASP relaxed nine defect structures with PBEsol, and then, with r²SCAN+rVV10, the best at each charge that the defect held. A relaxation stops, often at its first step in the second functional, once it is predicted to gain under 4 meV more in the first or 8 meV in the second, and that gain is counted. One that runs out of steps may have up to 50 meV left. The size correction (after Kumagai and Oba) uses a static permittivity of 9.7 to 10.1 by axis.", "The remaining notes are on the crystal's structure and ground state.", "Without spin–orbit coupling, a narrow gap in r²SCAN+rVV10 of a compound of Sb, Te, Hg or Tl can be too wide as well as too narrow.", "With spin–orbit coupling a gap in r²SCAN+rVV10 is usually too narrow, so it needn't be nearer the real one than the gap without."], "caution": "Some of these results are doubtful; see the notes after them.", "structure": {"cell": {"a": 4.139, "c": 6.809}, "sites": [["Zn", "1a", 0, 0, 0], ["Zn", "1b", "1/3", "2/3", 0.4679], ["Te", "1a", 0, 0, 0.613], ["Se", "1b", "1/3", "2/3", 0.1092]], "relaxed_in": "r²SCAN+rVV10", "starting_structure": "a calculated one from the Alexandria database"}, "values": {"host_band_gap_eV": 1.5, "stable_charges": [0, -2], "further_charges_may_be_stable": true, "transition_levels": [{"charges": "0/-2", "above_valence_band_eV": 1.36, "below_conduction_band_eV": 0.14}], "formation_energy_with_fermi_level_at_valence_band_top_eV": {"0": 2.33, "-2": 5.04}, "formation_energy_with_fermi_level_in_mid_gap_eV": 2.33, "growth_for_these_energies": {"favours_the_defect": "most", "chemical_potentials_from_elements_at_0_K_eV": {"Se": -0.59}, "in_equilibrium_with": ["the phases into which the crystal would decompose, in its place", "elemental Te", "solid ZnSe from the Materials Project", "solid ZnTe from the Materials Project"]}, "opposite_growth": {"chemical_potentials_from_elements_at_0_K_eV": {"Se": -1.66}, "in_equilibrium_with": ["the phases into which the crystal would decompose, in its place", "elemental Zn", "solid ZnSe from the Materials Project"], "adds_to_formation_energy_eV": 1.07}}, "ground_state": {"method": "r²SCAN+rVV10", "program": "our DFT code", "energy_above_hull_meV_per_atom": 36, "magnetic_order": "none"}, "notes_on_the_results": {"notes": ["Aligned by the mean electrostatic potential, HSE06's valence-band top lies 0.26 eV below r²SCAN+rVV10's, and its conduction-band bottom 0.26 eV above r²SCAN+rVV10's, whose gap is 0.99 eV with the supercell's settings. These values leave out spin–orbit coupling, which narrows the ground state's gap by 0.26 eV. Unless it is said below, a deep level stays put while those edges move, so its depth changes by that edge's shift.", "The level (0/−2) takes more than one electron at once, but there the charge −1 lies 0.08 eV higher with its hole self-trapped (and its self-interaction taken out), so near that a negative U isn't shown.", "At a charge of −2, it has 3 Zn at 2.41 to 2.45 Å. At a charge of 0, it has 1 Se at 2.31 Å and 2 Zn at 2.39 to 2.43 Å, and one Se atom has moved 1.1 Å away from it.", "These energies put the crystal 36 meV per atom above its competing phases of other formulas, so it is taken as level with them, which narrows the chemical potentials' range or fixes them. From its element at 0 K, whatever else that would form, it costs 0.59 eV less.", "The following capture's numbers are only for information, and aren't settled, since one of its two states is never stable. At a charge of −1 the defect can capture an electron from the conduction-band bottom, which frees 0.22 eV. The atoms then move, by 12.0 amu^½ Å in mass-weighted distance, and give 0.61 eV to phonons, which is more than that, so it gives off no light. Of that relaxation, 0.08 eV is the correction for the cell's size, mostly for the ions' polarisation beyond it. The motion and its forces are only those within the cell. By the forces that set off that motion, the phonons' mean energy is 19 meV, and so the Huang–Rhys factor is 32. The two states' parabolas cross 0.06 eV up, which is the classical barrier to capture without light. Any error in HSE06's gap passes into these energies. This capture is at the level (−1/−2), 1.28 eV above the valence-band top and 0.22 eV below the conduction-band bottom. That isn't among the levels above, since the state at a charge of −1 misses being stable by 0.08 eV where it comes nearest. In that state the hole traps itself. It is shared by two Se, which close from 3.04 to 2.85 Å and hold 32% and 25% of its orbital.", "No run was made at a positive charge, since the search stops where PBEsol shows no level of the defect's own for more holes, so such a state isn't ruled out. That near the conduction-band bottom, and at so high a charge, (0/−2) may not lie in the gap at all, given the error of the correction for the cell's size.", "With the Fermi level at the valence-band top, the formation energy is 3.77 eV at a charge of −1. By these runs that charge is never stable.", "The level (0/−2) lies inside r²SCAN's own conduction band, and would leave the gap if it moved with that edge to HSE06's. Only its likeliest places were calculated, so a lower one may have been missed. Only the nearest neighbours are listed, so longer bonds may be left out.", "The remaining notes are on the crystal's structure and ground state.", "Another structure of this formula, one from Alexandria in space group I-42d, lies 22 meV per atom below the crystal."], "on_the_method": {"known_error": "This sort of defect wasn't checked systematically, but donors' levels deeper than 0.1 eV were 0.4 eV from measured ones on average, and anion vacancies' 0.6 eV; formation energies were 0.5 eV off for Schottky and Frenkel pairs, nearly all in halides, and a like calculation of neutral oxygen vacancies was 0.8 eV off."}}, "run_times": {"this_property": ["Our DFT code, r²SCAN single point, 2 runs (4 atoms): 5 s (144 k-points) and 7 s (450 k-points) on 4 vCPUs (AMD EPYC).", "Our DFT code, r²SCAN single point with band energies, 2 runs (4 atoms, 144 k-points): 5 s (bands at 4 k-points) and 9 s (bands at 82 k-points) on 4 vCPUs (AMD EPYC).", "Our DFT code, HSE06 single point (4 atoms, 196 k-points): 19 s on 16 vCPUs (AMD EPYC).", "Our DFT code, r²SCAN single point with band energies (4 atoms, 240 k-points, bands at 4 k-points): 5 s on 4 vCPUs (AMD EPYC).", "Our DFT code, r²SCAN DFPT Γ-point phonons, permittivity and Born charges with their ground state (4 atoms, 288 k-points, 972-point k-mesh for the density and further k-points of its own for the field's response): 25 s on 16 vCPUs (AMD EPYC).", "pydefect, finite-size charge corrections, 11 runs: 2 to 4 s each on 4 vCPUs (AMD EPYC), summing to 26 s.", "Its runs, timed or not, include those on the perfect crystal, and any on an element, but not those behind its hull of competing phases."]}}